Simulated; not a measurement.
{"formula": "Cs2CeY2S6", "space_group": "C2/m", "property": "band gap", "method": {"name": "HSE06, without phonons or spin–orbit coupling, but for the values that name the coupling", "program": "dft", "known_error": "In our three tests on gaps that end in an empty f level, HSE06 without spin–orbit coupling lay 0 to 1.1 eV above the measured optical gap."}, "notes": ["Coordinates of k are in the reciprocal axes of the conventional cell.", "The remaining notes are on the crystal's structure and ground state.", "r²SCAN leaves the 4f electron of trivalent Ce at the Fermi level, which can make an insulator a metal. A partly filled 4f shell has several states in r²SCAN, and a calculation can end in one that is up to 0.1 eV per atom above the lowest."], "caution": "The crystal's structure or ground state is in some doubt; see the notes after the results.", "values": {"band_gap_eV": 2.59, "gap_type": "indirect, but nearly direct", "valence_top_at": "Γ", "conduction_bottom_at": "zone-boundary point k = (0, 1, 0)", "least_direct_gap_eV": 2.6, "least_direct_gap_at": "zone-boundary point k = (0, 1, 0)", "band_gap_with_spin_orbit_eV": 2.49}, "structure": {"cell": {"a": 6.973, "b": 12.089, "c": 8.49, "beta": 106.09}, "sites": [["Cs", "4g", 0, 0.1679, 0], ["Ce", "2c", 0, 0, 0.5], ["Y", "4h", 0, 0.3336, 0.5], ["S", "4i", 0.2704, 0, 0.3211], ["S", "8j", 0.2254, 0.1661, 0.6788]], "relaxed_in": "r²SCAN+rVV10", "starting_structure": "a calculated one from the Alexandria database"}, "ground_state": {"method": "r²SCAN+rVV10", "program": "dft", "energy_above_hull_meV_per_atom": 17, "band_gap_eV": 1.51, "magnetic_order": "none"}, "notes_on_the_results": {"notes": ["The gap with spin–orbit coupling is HSE06's, less the 0.10 eV that the coupling takes from the gap in r²SCAN on this structure.", "The remaining notes are on the crystal's structure and ground state.", "Its Ce comes out tetravalent, with no moment, which is doubtful in a compound without N, O, F or Cl: in our tests Ce was trivalent in all 30 such compounds that had a gap and a measured structure, though most of their formulas ask for that. So the real crystal, if it exists, may have moments on Ce, and then a narrower gap or none, whatever the method's usual error."]}, "run_times": {"this_property": ["HSE06 single point with band energies (11 atoms, 30 k-points, bands at 5 k-points): 2.5 min on 16 vCPUs (AMD EPYC).", "r²SCAN single point, 2 runs (11 atoms): 13 s (30 k-points) and 13 s (108 k-points) on 4 vCPUs.", "r²SCAN single point with band energies (11 atoms, 30 k-points, bands at 77 k-points): 10 s on 16 vCPUs (AMD EPYC).", "r²SCAN single point with band energies (11 atoms, 30 k-points, bands at 37 k-points): 34 s on 4 vCPUs (Intel Xeon).", "r²SCAN+SOC single point with band energies (11 atoms, 30 k-points, with a search for the band edges over many further k-points): 17 s on 16 vCPUs (AMD EPYC).", "Together these used 51 vCPU-minutes.", "Of these, the runs added for a study of the band edges with spin–orbit coupling (methods run: r²SCAN, r²SCAN+SOC) used 11 vCPU-minutes.", "A calculation may also rest on runs that weren't added for it."]}}